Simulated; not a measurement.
{"formula": "Mn2P3O10", "space_group": "P-1", "property": "relaxed structure and formation energy", "method": {"name": "r²SCAN+U (U = 1.7 eV on Mn)", "program": "dft", "known_error": "On oxides and halides with a U in our tests, it missed measured formation enthalpies by 0.03 eV per atom and volumes by 1% on average. Its competing phases and elements may have used any of our builds. Put on one zero, their energies agreed within 0.13 meV per atom in nine of ten, but about one magnetic run in fifty ended in another state."}, "notes": ["A learned potential took the relaxation's first steps, and DFT finished it. No distortion of lower symmetry was looked for, except any that an order of spins or orbitals brings, so the crystal may be unstable against one.", "The hull is built from a list of measured and predicted phases of these elements, in the same method. Most of those were relaxed by a learned potential and then loosely by DFT, which in a few left the potential's cell as it was.", "The energies of the metals with a U, and of O₂, F₂ and Cl₂, each have a shift that is fitted to measured formation enthalpies.", "A label such as Mn1 counts that element's sites, in the structure's order.", "The formation energy is relative to Mn's fitted energy, black P (measured enthalpies usually start from red P or else from white P, which lies higher) and O₂'s fitted energy.", "In our tests on oxides, the gap in r²SCAN with a U missed measured ones by 0.5 eV on average, and was about as often too wide as too narrow.", "r²SCAN+U can choose the wrong magnetic order, or give one to a crystal that really has none."], "caution": "Some of these results are doubtful; see the notes after them.", "values": {"formation_energy_eV_per_atom": -2.35, "energy_above_hull_meV_per_atom": 43, "band_gap_eV": 1.3, "gap_is_direct": false, "least_direct_gap_eV": 1.32, "density_g_per_cm3": 2.62, "volume_Å3_per_atom": 15.34, "magnetic_order": "ferromagnetic", "kind_of_order_is_decided_in_this_method": true, "net_moment_μB_per_formula_unit": 9.0, "dimensions_of_bonding": 3, "is_polar": false, "nearest_neighbours_Å": {"P–O": 1.48, "Mn–O": 1.94}, "neighbours": {"Mn1": "5 O (3 at 1.94, 1 at 1.95 and 1 at 2.00 Å)", "Mn2": "6 O (3 at 2.01 to 2.06 and 3 at 2.33 to 2.72 Å)", "P1, P2 and P3": "4 O at 1.48 to 1.61 Å", "O1, O2, O4, O8 and O9": "1 P at 1.48 to 1.52 Å and 1 Mn at 1.94 to 2.05 Å (P–O–Mn 130 to 148°)", "O3 and O7": "2 P at 1.59 to 1.61 Å (124 to 126° apart)", "O5 and O6": "1 P at 1.56 to 1.57 Å and 2 Mn (1 at 1.94 to 1.95 and 1 at 2.33 to 2.47 Å)", "O10": "1 P at 1.50 Å and 2 Mn at 2.06 and 2.72 Å"}, "shortest_distances_of_other_pairs_Å": {"Mn–Mn": 3.86}, "lowest_mixture_of_other_formulas": [{"formula": "MnP2O6", "space_group": "C2/c", "share_of_atoms": 0.6, "formation_energy_eV_per_atom": -2.427}, {"formula": "MnPO4", "space_group": "P2_1/c", "share_of_atoms": 0.4, "formation_energy_eV_per_atom": -2.34, "structure_is_by_analogy": true}], "energy_above_that_mixture_meV_per_atom": 43}, "structure": {"cell": {"a": 7.787, "b": 8.437, "c": 8.474, "alpha": 62.84, "beta": 70.95, "gamma": 72.26}, "sites": [["Mn", "2i", 0.0164, 0.2117, 0.2359], ["Mn", "2i", 0.4801, 0.741, 0.7995], ["P", "2i", 0.1887, 0.1017, 0.5668], ["P", "2i", 0.2262, 0.1051, 0.8895], ["P", "2i", 0.2949, 0.4064, 0.906], ["O", "2i", 0.0272, 0.181, 0.4743], ["O", "2i", 0.0733, 0.1194, 0.0496], ["O", "2i", 0.1268, 0.1743, 0.7272], ["O", "2i", 0.1332, 0.5369, 0.8329], ["O", "2i", 0.207, 0.8918, 0.6629], ["O", "2i", 0.2466, 0.3024, 0.1183], ["O", "2i", 0.3501, 0.2515, 0.8278], ["O", "2i", 0.3507, 0.9268, 0.9137], ["O", "2i", 0.3686, 0.1577, 0.4551], ["O", "2i", 0.4667, 0.4794, 0.8586]], "relaxed_in": "r²SCAN+U (U = 1.7 eV on Mn)", "before_relaxation": {"source": "a calculated one from the Alexandria database", "space_group": "C2/c", "cell": {"a": 14.643, "b": 8.873, "c": 7.767, "beta": 109.86}, "sites": [["Mn", "8f", 0.2273, 0.0071, 0.479], ["P", "4e", 0, 0.8963, 0.25], ["P", "8f", 0.1592, 0.2574, 0.6945], ["O", "8f", 0.0447, 0.2152, 0.6359], ["O", "8f", 0.0803, 0.0157, 0.8866], ["O", "8f", 0.1717, 0.3372, 0.5317], ["O", "8f", 0.1844, 0.3436, 0.8715], ["O", "8f", 0.2152, 0.1008, 0.7241]]}}, "notes_on_the_results": {"notes": ["The crystal's relaxation began in space group C2/c with 30 atoms in the primitive cell, and didn't keep that symmetry.", "Through its 5 O, Mn1 shares corners with 2 Mn (Mn–O–Mn 121 to 136°) and 5 P. Through its 6 O, Mn2 shares edges with 1 Mn and 1 P, and corners with 2 Mn (Mn–O–Mn 121 to 136°) and 4 P. Through its 4 O, P1 shares corners with 4 Mn and 1 P (P–O–P 126°). Through its 4 O, P2 shares corners with 2 Mn and 2 P (P–O–P 124 to 126°). Through its 4 O, P3 shares an edge with 1 Mn, and corners with 3 Mn and 1 P (P–O–P 124°).", "No other structure of this formula was found to lie lower.", "Occupations of the d shells' natural orbitals, out of 1 for each spin, with U = 1.7 eV on Mn: Mn1, majority 1.00, 0.99 × 2, 0.98, 0.45 and minority 0.22, 0.11, 0.08 × 2, 0.05; Mn2, majority 1.00 × 2, 0.99 × 2, 0.98 and minority 0.07, 0.06, 0.05, 0.02 × 2.", "The electrons with a U may settle in several states, and this is the lowest that a search found in this cell.", "The band gap is indirect, from the zone-boundary point k = (0, 0.5, 0.5) to a point near k = (−0.38, 0.22, 0.06). Both edges of the gap belong to the majority spin. The least direct gap within one spin lies at the zone-boundary point k = (0, 0.5, 0.5). Here k is in the reciprocal axes of the conventional cell."]}, "run_times": {"relaxation_and_ground_state": ["The learned potential PET-OMat, first guess at the structure, which DFT may not use (30 atoms): 14 s on 4 vCPUs (AMD EPYC).", "r²SCAN+U single point, 74 runs (spin-polarised): from 9 s (30 atoms, 24 k-points) to 6.1 min (60 atoms, 120 k-points) on 16 vCPUs (AMD EPYC), summing to 50 min.", "r²SCAN+U search for the lowest filling of the orbitals, 2 runs (30 atoms, spin-polarised, light settings): 27 s (6 k-points) and 54 s (8 k-points) on 4 vCPUs (AMD EPYC).", "r²SCAN+U search for the lowest filling of the orbitals (60 atoms, 4 k-points, spin-polarised, light settings): 30 s on 16 vCPUs (AMD EPYC).", "r²SCAN+U relaxation, 10 runs (spin-polarised): from 21 s (30 atoms, 3×3×3 k-mesh, 3 steps) to 2.5 min (60 atoms, 24 k-points, 17 steps) on 16 vCPUs (AMD EPYC), summing to 12 min.", "r²SCAN+U single point with band energies, 2 runs (30 atoms, 100 k-points, spin-polarised): 40 s (bands at 23 k-points) and 78 s (bands at 106 k-points) on 16 vCPUs (AMD EPYC).", "Together these used 17 vCPU-hours."]}}